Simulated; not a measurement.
{"formula": "SrPd6Ag6", "space_group": "Immm", "property": "relaxed structure and formation energy", "method": {"name": "r²SCAN", "program": "dft", "known_error": "On alloys and other crystals with few anions or none in our tests, it missed measured formation enthalpies by 0.05 eV per atom and volumes by 1.5% on average. Its competing phases and elements may have used any of our builds. Put on one zero, their energies agreed within 0.13 meV per atom in nine of ten, but about one magnetic run in fifty ended in another state."}, "notes": ["A learned potential took the relaxation's first steps, and DFT finished it. No distortion of lower symmetry was looked for, except any that an order of spins or orbitals brings, so the crystal may be unstable against one.", "The hull is built from a list of measured and predicted phases of these elements, in the same method. Most of those were relaxed by a learned potential and then loosely by DFT, which in a few left the potential's cell as it was.", "In our tests the cohesive energies of 22 transition metals missed by 0.4 eV per atom on average, and a compound carries its elements' errors in proportion.", "The states at the Fermi level are averaged over about 0.1 eV.", "A label such as Pd1 counts that element's sites, in the structure's order.", "The formation energy is relative to fcc Sr (ferromagnetic in r²SCAN, unlike the real metal; the moments lower that metal by about 8 meV per Sr atom), fcc Pd (ferromagnetic in r²SCAN, unlike the real metal; the moments lower that metal by about 10 meV per Pd atom) and fcc Ag.", "Our list of phases has no other structure of this formula, so none was compared."], "values": {"formation_energy_eV_per_atom": -0.205, "energy_above_hull_meV_per_atom": 13, "cohesive_energy_eV_per_atom": 3.56, "band_gap_eV": 0.0, "states_at_fermi_level_per_eV_per_atom": 0.33, "unenhanced_sommerfeld_coefficient_mJ_per_K2_per_mol_of_atoms": 0.78, "density_g_per_cm3": 9.84, "volume_Å3_per_atom": 17.82, "magnetic_order": "none", "dimensions_of_bonding": 3, "is_polar": false, "nearest_neighbours_Å": {"Pd–Pd": 2.67, "Pd–Ag": 2.71, "Ag–Ag": 2.73, "Sr–Ag": 3.26}, "neighbours": {"Sr": "8 Ag (2 at 3.26, 2 at 3.28 and 4 at 3.33 Å) and 12 Pd (4 at 3.40 and 8 at 3.55 Å)", "Pd1": "4 Pd at 2.69 Å, 6 Ag (2 at 2.89, 2 at 2.90 and 2 at 2.91 Å) and 2 Sr at 3.40 Å [distorted icosahedron]", "Pd2": "4 Pd (2 at 2.67 and 2 at 2.69 Å), 6 Ag (2 at 2.71, 2 at 2.84 and 2 at 2.85 Å) and 2 Sr at 3.55 Å [icosahedron]", "Ag1": "7 Ag (1 at 2.73, 2 at 2.97 and 4 at 3.31 Å), 6 Pd (4 at 2.85 and 2 at 2.90 Å) and 1 Sr at 3.28 Å", "Ag2": "6 Pd (4 at 2.71 and 2 at 2.89 Å), 4 Ag (2 at 2.97 and 2 at 3.01 Å) and 2 Sr at 3.33 Å [distorted icosahedron]", "Ag3": "7 Ag (1 at 2.80, 2 at 3.01 and 4 at 3.31 Å), 6 Pd (4 at 2.84 and 2 at 2.91 Å) and 1 Sr at 3.26 Å"}, "lowest_mixture_of_other_formulas": [{"formula": "PdAg3", "space_group": "P4/mmm", "share_of_atoms": 0.505, "formation_energy_eV_per_atom": -0.075, "structure_is_by_analogy": true}, {"formula": "Sr2Pd7", "space_group": "R-3m", "share_of_atoms": 0.346, "formation_energy_eV_per_atom": -0.489, "structure_is_from": "Alexandria"}, {"formula": "Pd4Ag5", "space_group": "C2/m", "share_of_atoms": 0.148, "formation_energy_eV_per_atom": -0.076, "structure_is_from": "Alexandria"}], "energy_above_that_mixture_meV_per_atom": 13}, "structure": {"cell": {"a": 5.347, "b": 9.297, "c": 9.321}, "sites": [["Sr", "2a", 0, 0, 0], ["Pd", "4j", 0.5, 0, 0.2256], ["Pd", "8k", 0.25, 0.25, 0.25], ["Ag", "4g", 0, 0.353, 0], ["Ag", "4h", 0, 0.2869, 0.5], ["Ag", "4i", 0, 0, 0.3496]], "relaxed_in": "r²SCAN", "before_relaxation": {"source": "a calculated one from the Alexandria database", "space_group": "Immm", "cell": {"a": 5.394, "b": 9.422, "c": 9.433}, "sites": [["Sr", "2a", 0, 0, 0], ["Pd", "4j", 0.5, 0, 0.2269], ["Pd", "8k", 0.25, 0.25, 0.25], ["Ag", "4g", 0, 0.3527, 0], ["Ag", "4h", 0, 0.2892, 0.5], ["Ag", "4i", 0, 0, 0.349]]}}, "notes_on_the_results": {"notes": ["The relaxed crystal is itself among the listed phases, one from Alexandria.", "No lower state came from starting with parallel spins."]}, "run_times": {"relaxation_and_ground_state": ["The learned potential PET-MAD, first guess at the structure, which DFT may not use (13 atoms): 17 s on 4 vCPUs (AMD EPYC).", "r²SCAN single point, 4 runs (13 atoms): from 21 s (160 k-points, light settings) to 43 s (160 k-points, spin-polarised, light settings) on 4 vCPUs (Intel Xeon), summing to 2.2 min.", "r²SCAN single point (13 atoms, 384 k-points): 18 s on 16 vCPUs (Intel Xeon).", "r²SCAN relaxation, 2 runs (13 atoms, 4 steps): 11 s (384 k-points) and 16 s (160 k-points) on 16 vCPUs.", "r²SCAN single point with band energies (13 atoms, 180 k-points, bands at 145 k-points): 39 s on 16 vCPUs (Intel Xeon).", "Together these used 32 vCPU-minutes."]}}